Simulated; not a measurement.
{"step": "CH3C(CH2)(CH3)N* → CH3C(CH2)CH3* + N*", "face": "β-Mo₂N(001)", "about": "Part of a network of reactions for the thermal atomic layer deposition of Mo2N on itself. The slab was cut from the crystal at rev-vdW-DF2's lattice (a = 4.244, c = 7.987 Å), and is 10.3 Å thick, with its lowest 67% of atoms held and Mo and N outermost. In rev-vdW-DF2 it had the lowest surface energy of 12 endings with the film's own formula, of 8 low-index faces that aren't polar, each in its smallest cell. In rev-vdW-DF2's tests of this slab with Cl, CO and an adatom, a finer k-mesh than the energies' moved an energy of adsorption by up to 0.03 eV (1.3%), a wider cell (where the site was the same) by 0.01 eV (0.4%), and more held layers by 0.01 eV (0.6%), where the percentages are of those energies' mean size. In rev-vdW-DF2 3.5% of the bulk crystal's phonon modes are imaginary, down to 125i cm⁻¹, so it may distort, though this slab didn't. By that functional's static energies this ending would take up more N wherever the film is stable, so a lone fragment here binds to a face that would probably be partly covered. Vibrations are taken on a rigid slab, so by the reduced mass the stretch of a bond to one of its N, other than H's, can be a quarter or more too low. The film is taken to be this form of the crystal, though it may grow in another, or be amorphous.", "method": "Plane-wave PAW DFT in our DFT code. rev-vdW-DF2 made the structures and vibrations, from starts that learned potentials proposed, and r²SCAN+rVV10, optB88-vdW and RPBE are single points on those structures. optB88-vdW is close kin to rev-vdW-DF2, so their agreement shows little, and RPBE has no dispersion, so it binds large fragments too weakly. A star marks what is adsorbed. Each fragment is alone in its cell on a clean face, where a film that grows is crowded and rough. Energies are electronic, with no zero-point energy unless they say so. The slab is Mo72N36, with its lowest 72 atoms held, in a cell of 1.08 nm² by 27.5 Å, with a dipole correction. Its k-mesh is 2×2 shifted for structures and 3×3 shifted for energies, which are extrapolated from a Gaussian smearing of 0.2 eV. Each energy had a search for lower electronic states. rev-vdW-DF2's also tested for a magnet, and the other methods have spin only where it found one. Wavenumbers are with the slab held still, so by the reduced mass the stretch of a bond to one of its atoms is too low, by up to about half where that atom is much the lighter. Reactants and products are each at their lowest found, and apart, from runs that aren't among those timed here. Atoms count as bonded within 1.22 times the sum of their covalent radii plus 0.1 Å, and hollows of different stacking aren't told apart.", "search": "The learned potential PET-MAD began 18 scans and 40 guesses with the bonds half made, and refined the lowest, which it also tried at 24 other places. Another learned potential climbed from 32 copies of the lowest tops. DFT tried 2 of the lowest paths, and a lower one may exist. Moves between sites and conformers are taken to be faster than the step. One calculator jumped between all these structures, which is the likely cause of any warning on its trajectory's energy.", "known_errors": ["Against 15 barriers of small molecules on Ru, Rh, Ir and NiAl, derived from measurements (three are those of functionals that match molecular beams, one of them RPBE), the mean absolute error was 0.41 eV (46% of the mean size) in rev-vdW-DF2, 0.50 (55%) in r²SCAN+rVV10, 0.35 (39%) in optB88-vdW and 0.16 (18%) in RPBE. On average rev-vdW-DF2 put the 7 from the gas 0.56 eV (77%) too low, the 5 splittings on the surface 0.29 eV (31%) too low and the 3 recombinations 0.28 eV (22%) too high. In rev-vdW-DF2, 29 differences between them of over 0.2 eV (0.87 on average) were 58% off, and 86% had the right sign. So rev-vdW-DF2 missed our pass mark (0.2 eV and 25%, with differences under 50% off and 85% right in sign). RPBE met it. Trends between faces are barely tested. No measured case had a halogen, a precursor or a large ligand, or was on Mo or a silicide.", "A random 162 steps were searched again on PET-MAD alone, about three times as hard and from another seed. In rev-vdW-DF2 its top was over 0.1 eV lower (about 14% of a typical barrier) in 24, and that much higher in 11. Only 10 of the lower ones were converged saddles that lead to the products, and those were at most 0.5 eV lower.", "As a test of the program alone, VASP made r²SCAN+rVV10 single points on the same structures for 1099 steps of smaller fragments without spin. Its barriers differed from our DFT code's by a mean 0.004 eV (0.6% of their mean size), and by at most 0.03."], "outcome": "The top is a saddle that was converged on DFT's forces, with a negative curvature along its mode. DFT relaxations from its two sides gave the structures before and after it. Those could stop at 0.05 eV/Å, so either may be a shelf and no true minimum.", "top_above_the_reactants_eV": {"rev-vdW-DF2": 0.82, "r²SCAN+rVV10": 0.89, "optB88-vdW": 0.78, "RPBE": 0.74, "range": "0.15 eV, 19% of their mean size (0.11 eV without RPBE)"}, "reaction_energy_eV": {"rev-vdW-DF2": -0.37, "r²SCAN+rVV10": -0.46, "optB88-vdW": -0.38, "RPBE": -0.25, "range": "0.21 eV, 58% of their mean size (0.09 eV without RPBE)", "signs": "agree"}, "rates": {"about": "By transition-state theory, at kT/h over the highest in free energy of the top and the two sides, with no tunnelling, diffusion or count of equivalent paths. Where two fragments meet, a constant is per site, and is to be multiplied by both coverages. The adsorbate's atoms vibrate harmonically on a rigid slab, with imaginary modes and those under 50 cm⁻¹ raised to that, which understates the entropy of what is loosely bound.", "°C": [200, 300, 400], "forward": {"rev-vdW-DF2_zero_point_change_to_the_top_eV": -0.07, "rev-vdW-DF2_prefactor_over_the_top_at_300_°C_per_s": "4.5e+13", "log10_rate_constant_per_s": {"rev-vdW-DF2": [5.5, 7.0, 8.1], "r²SCAN+rVV10": [4.8, 6.5, 7.6], "optB88-vdW": [6.0, 7.4, 8.4], "RPBE": [6.4, 7.8, 8.7], "range": [1.6, 1.3, 1.1], "range_without_RPBE": [1.2, 0.9, 0.8]}}, "backward": {"rev-vdW-DF2_zero_point_change_to_the_top_eV": 0.02, "rev-vdW-DF2_prefactor_over_the_top_at_300_°C_per_s": "1.2e+13", "log10_rate_constant_per_s": {"rev-vdW-DF2": [0.1, 2.4, 4.0], "r²SCAN+rVV10": [-1.5, 1.0, 2.8], "optB88-vdW": [0.5, 2.7, 4.3], "RPBE": [2.2, 4.2, 5.5], "range": [3.7, 3.2, 2.7], "range_without_RPBE": [2.0, 1.7, 1.5]}}}, "in_rev-vdW-DF2": {"apart": {"CH3C(CH2)(CH3)N*": "C to 1 Mo; N to 4 Mo", "CH3C(CH2)CH3*": "C to 1 Mo (×2)", "N*": "N to 4 Mo"}, "along_the_path": {"before": {"eV_against_the_top_on_the_structures_mesh": -0.81, "parting_C4–N13_Å": 1.52, "bonded": "C to 1 Mo; N to 4 Mo"}, "top": {"eV_against_the_top_on_the_structures_mesh": 0.0, "parting_C4–N13_Å": 2.22, "bonded": "C to 1 Mo; N to 4 Mo"}, "after": {"eV_against_the_top_on_the_structures_mesh": -1.0, "parting_C4–N13_Å": 3.03, "bonded": "C to 2 Mo; H to 1 Mo; C to 1 Mo; N to 5 Mo"}}, "at_the_top": {"bonds_to_the_slab_Å": {"C1–Mo(s)": [2.35], "N13–Mo(s)": [2.13, 2.13, 2.14, 2.28]}, "own_bonds_Å": {"C1–C4": 1.41, "C4–C5": 1.5, "C4–C9": 1.5}, "bader_charge_e": -1.23, "bader_charges_e": {"C1": -0.21, "C4": 0.06, "C5": 0.02, "C9": 0.02, "N13": -1.2}, "work_function_eV": {"clean": 4.15, "with_it": 3.58}, "d_band_centre_of_the_bonded_atoms_when_clean_eV": -0.3, "largest_move_of_a_slab_atom_Å": 0.18, "wavenumbers_cm-1": "359i 57 91 113 155 176 251 263 329 352 391 406 435 471 692 768 811 894 954 1004 1005 1026 1268 1301 1344 1349 1410 1414 1417 1437 1455 2897 2901 2959 2960 2985 3007 3008 3069", "structure_Å": "C1 0.00 0.00 2.16; H2 -0.24 1.06 2.32; H3 1.05 -0.26 2.33; C4 -0.96 -0.94 2.58; C5 -0.52 -2.29 3.08; H6 -1.31 -3.05 2.98; H7 0.39 -2.63 2.57; H8 -0.28 -2.19 4.16; C9 -2.30 -0.47 3.07; H10 -3.07 -1.25 2.97; H11 -2.62 0.45 2.56; H12 -2.21 -0.23 4.15; N13 -1.68 -1.66 0.61; Mo(s) -0.16 -0.15 -0.18; Mo(s) -3.07 -3.03 -0.25; Mo(s) -3.00 -0.22 -0.26; Mo(s) -0.26 -2.99 -0.26"}}, "run_times": ["a search for a fragment's poses with the learned potential PET-MAD (121 atoms): 739 s on 16 vCPUs (AMD EPYC).", "a search for a step's saddles with the learned potential PET-MAD (121 atoms): 581 s on 16 vCPUs (AMD EPYC).", "rev-vdW-DF2 search for a saddle and its ends in our DFT code, with the learned potential PET-MAD choosing the steps (121 atoms): 1,086 s on 16 vCPUs (AMD EPYC).", "rev-vdW-DF2 relaxation of a slab in our DFT code (108 atoms): 56 s on 16 vCPUs (AMD EPYC).", "rev-vdW-DF2 single point on a slab in our DFT code, with a search for lower electronic states, 3 runs (108 to 121 atoms): 31 to 1,487 s each on 16 vCPUs (AMD EPYC, Intel Xeon).", "r²SCAN+rVV10 single point on a slab in our DFT code, with a search for lower electronic states, 2 runs (108 to 121 atoms): 227 to 358 s each on 16 vCPUs (AMD EPYC, Intel Xeon).", "optB88-vdW single point on a slab in our DFT code, with a search for lower electronic states, 2 runs (108 to 121 atoms): 95 to 121 s each on 16 vCPUs (AMD EPYC, Intel Xeon).", "RPBE single point on a slab in our DFT code, with a search for lower electronic states, 2 runs (108 to 121 atoms): 56 to 122 s each on 16 vCPUs (AMD EPYC, Intel Xeon).", "searches for saddles and their ends with a learned potential, and not DFT (121 atoms): 20 s on one shared H100.", "rev-vdW-DF2 force constants of an adsorbate by finite differences in our DFT code, 3 runs (121 atoms): 1,126 to 1,201 s each on 16 vCPUs (AMD EPYC, Intel Xeon)."]}